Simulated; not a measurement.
{"formula": "Mn5Cr4O12", "space_group": "P-1", "property": "electric field gradients and quadrupole couplings", "method": {"name": "r²SCAN+U (U = 1.7 eV on Mn and 1 eV on Cr)", "program": "dft", "known_error": "In our tests on 74 crystals, none a known magnet or with a U, 83 quadrupole couplings lay typically 10% from the measured ones, but small ones can be far off, and in four salts with nearly degenerate d orbitals Fe's Mössbauer splittings were mostly 1.6 to 3 times too large."}, "notes": ["The gradients are for atoms at rest. Vzz is the tensor's principal value of largest size. A coupling is the size of eQVzz/h, for the isotope's tabulated quadrupole moment Q (Stone, IAEA, INDC(NDS)-0833, 2021). A site's number counts its element's sites in the structure's order.", "The remaining notes are on the crystal's structure and ground state.", "In our tests on oxides, the gap in r²SCAN with a U missed measured ones by 0.5 eV on average, and was about as often too wide as too narrow.", "r²SCAN+U can choose the wrong magnetic order, or give one to a crystal that really has none."], "caution": "Some of these results are doubtful; see the notes after them.", "values": {"sites": {"Mn1": {"Vzz_1e21_V_per_m2": -4.68, "asymmetry": 0.51, "Vzz_axis": "at 76° to its shortest bond (to O)", "isotope": "55Mn", "quadrupole_coupling_size_MHz": 37.4, "highest_NQR_line_MHz": 10.7}, "Mn2": {"Vzz_1e21_V_per_m2": -4.91, "asymmetry": 0.46, "Vzz_axis": "at 75° to its shortest bond (to O)", "isotope": "55Mn", "quadrupole_coupling_size_MHz": 39.2, "highest_NQR_line_MHz": 11.3}, "Mn3": {"Vzz_1e21_V_per_m2": -1.81, "asymmetry": 0.39, "isotope": "55Mn", "quadrupole_coupling_size_MHz": 14.4, "highest_NQR_line_MHz": 4.2}, "Mn4": {"Vzz_1e21_V_per_m2": 1.36, "asymmetry": 0.73, "isotope": "55Mn", "quadrupole_coupling_size_MHz": 10.9, "highest_NQR_line_MHz": 3.01}, "Mn5": {"Vzz_1e21_V_per_m2": -4.57, "asymmetry": 0.44, "isotope": "55Mn", "quadrupole_coupling_size_MHz": 36.5, "highest_NQR_line_MHz": 10.6}, "Mn6": {"Vzz_1e21_V_per_m2": -1.91, "asymmetry": 0.39, "isotope": "55Mn", "quadrupole_coupling_size_MHz": 15.2, "highest_NQR_line_MHz": 4.44}, "Cr1": {"Vzz_1e21_V_per_m2": -2.89, "asymmetry": 0.38, "isotope": "53Cr", "quadrupole_coupling_size_MHz": 10.5, "highest_NQR_line_MHz": 5.36}, "Cr2": {"Vzz_1e21_V_per_m2": -2.62, "asymmetry": 0.38, "isotope": "53Cr", "quadrupole_coupling_size_MHz": 9.51, "highest_NQR_line_MHz": 4.87}, "Cr3": {"Vzz_1e21_V_per_m2": -2.99, "asymmetry": 0.45, "isotope": "53Cr", "quadrupole_coupling_size_MHz": 10.8, "highest_NQR_line_MHz": 5.61}, "Cr4": {"Vzz_1e21_V_per_m2": -2.59, "asymmetry": 0.32, "isotope": "53Cr", "quadrupole_coupling_size_MHz": 9.39, "highest_NQR_line_MHz": 4.77}, "Cr5": {"Vzz_1e21_V_per_m2": 1.32, "asymmetry": 0.8, "isotope": "53Cr", "quadrupole_coupling_size_MHz": 4.79, "highest_NQR_line_MHz": 2.64}, "O1": {"Vzz_1e21_V_per_m2": 1.29, "asymmetry": 0.92, "isotope": "17O", "quadrupole_coupling_size_MHz": 0.801, "highest_NQR_line_MHz": 0.215}, "O2": {"Vzz_1e21_V_per_m2": 1.61, "asymmetry": 0.13, "isotope": "17O", "quadrupole_coupling_size_MHz": 0.999, "highest_NQR_line_MHz": 0.299}, "O3": {"Vzz_1e21_V_per_m2": 2.17, "asymmetry": 0.19, "isotope": "17O", "quadrupole_coupling_size_MHz": 1.34, "highest_NQR_line_MHz": 0.399}, "O4": {"Vzz_1e21_V_per_m2": -2.89, "asymmetry": 0.22, "isotope": "17O", "quadrupole_coupling_size_MHz": 1.79, "highest_NQR_line_MHz": 0.531}, "O5": {"Vzz_1e21_V_per_m2": -2.36, "asymmetry": 0.13, "isotope": "17O", "quadrupole_coupling_size_MHz": 1.46, "highest_NQR_line_MHz": 0.436}, "O6": {"Vzz_1e21_V_per_m2": 0.5, "asymmetry": 0.75, "isotope": "17O", "quadrupole_coupling_size_MHz": 0.309, "highest_NQR_line_MHz": 0.085}, "O7": {"Vzz_1e21_V_per_m2": -3.34, "asymmetry": 0.63, "isotope": "17O", "quadrupole_coupling_size_MHz": 2.07, "highest_NQR_line_MHz": 0.582}, "O8": {"Vzz_1e21_V_per_m2": 1.09, "asymmetry": 0.23, "isotope": "17O", "quadrupole_coupling_size_MHz": 0.675, "highest_NQR_line_MHz": 0.2}, "O9": {"Vzz_1e21_V_per_m2": 1.3, "asymmetry": 0.4, "isotope": "17O", "quadrupole_coupling_size_MHz": 0.805, "highest_NQR_line_MHz": 0.234}, "O10": {"Vzz_1e21_V_per_m2": 1.18, "asymmetry": 0.43, "isotope": "17O", "quadrupole_coupling_size_MHz": 0.728, "highest_NQR_line_MHz": 0.211}, "O11": {"Vzz_1e21_V_per_m2": 0.63, "asymmetry": 0.53, "isotope": "17O", "quadrupole_coupling_size_MHz": 0.388, "highest_NQR_line_MHz": 0.111}, "O12": {"Vzz_1e21_V_per_m2": -2.38, "asymmetry": 0.13, "isotope": "17O", "quadrupole_coupling_size_MHz": 1.48, "highest_NQR_line_MHz": 0.441}}}, "structure": {"cell": {"a": 6.07, "b": 8.381, "c": 10.346, "alpha": 112.94, "beta": 107.53, "gamma": 90.38}, "sites": [["Mn", "1a", 0, 0, 0], ["Mn", "1g", 0, 0.5, 0.5], ["Mn", "2i", 0.0862, 0.9564, 0.6618], ["Mn", "2i", 0.2523, 0.3742, 0.0059], ["Mn", "2i", 0.343, 0.3354, 0.6707], ["Mn", "2i", 0.4076, 0.2921, 0.329], ["Cr", "1d", 0.5, 0, 0], ["Cr", "1f", 0.5, 0, 0.5], ["Cr", "2i", 0.161, 0.6687, 0.3331], ["Cr", "2i", 0.1743, 0.6663, 0.8356], ["Cr", "2i", 0.3299, 0.8346, 0.167], ["O", "2i", 0.0214, 0.2776, 0.5247], ["O", "2i", 0.0274, 0.767, 0.9968], ["O", "2i", 0.127, 0.4303, 0.3378], ["O", "2i", 0.1452, 0.4254, 0.8255], ["O", "2i", 0.1936, 0.9049, 0.8417], ["O", "2i", 0.1927, 0.9066, 0.3327], ["O", "2i", 0.332, 0.5691, 0.6845], ["O", "2i", 0.3173, 0.0609, 0.142], ["O", "2i", 0.3379, 0.6084, 0.1892], ["O", "2i", 0.3643, 0.1011, 0.6645], ["O", "2i", 0.4723, 0.7642, 0.0061], ["O", "2i", 0.4698, 0.7598, 0.4911]], "relaxed_in": "r²SCAN+U (U = 1.7 eV on Mn and 1 eV on Cr)", "starting_structure": "a calculated one from the Materials Project"}, "ground_state": {"method": "r²SCAN+U", "program": "dft", "energy_above_hull_meV_per_atom": 13, "magnetic_order": "ferrimagnetic", "kind_of_order_is_decided_in_this_method": false}, "notes_on_the_results": {"notes": ["By Löwdin's projections, Mn1's d orbitals hold 5.05 electrons, and dxy + dx²−y² − (dxz + dyz)/2 − dz² is −0.37, with z along the axis of Vzz; Mn2's d orbitals hold 5.04 electrons, and dxy + dx²−y² − (dxz + dyz)/2 − dz² is −0.36, with z along the axis of Vzz; Mn5's d orbitals hold 5.05 electrons, and dxy + dx²−y² − (dxz + dyz)/2 − dz² is −0.36, with z along the axis of Vzz. These counts move charge from anions to cations, so they compare only between sites with like neighbours, and to about 0.03 electron. A positive imbalance makes Vzz more positive, but uneven p orbitals, which aren't counted, often outweigh it.", "The gradients are those of the magnetic state, whose order, uneven filling of the orbitals or slight distortion can give a site a gradient or an asymmetry that the structure's symmetry forbids. Where it makes a site's atoms differ, the largest is given. Vzz runs from −1.81 to −1.69 at Mn3, from +1.18 to +1.36 at Mn4, from −1.91 to −1.70 at Mn6, from +1.22 to +1.32 at Cr5, from +1.24 to +1.29 at O1, from +1.07 to +1.61 at O2, from −2.89 to −2.43 at O4, from −3.34 to −3.24 at O7, from +1.02 to +1.09 at O8, from +0.84 to +1.30 at O9, from +1.11 to +1.18 at O10 and from −0.44 to +0.63 at O11. An NQR line leaves out the hyperfine field of that order, which would split it.", "Where the asymmetry is near 1, Vzz's sign and axis say little.", "The remaining notes are on the crystal's structure and ground state.", "The magnetic order is undecided, since the lowest states are too close to rank with confidence.", "The electrons with a U may settle in several states, and this is the lowest that a search found in this cell."]}, "run_times": {"this_property": ["r²SCAN+U single point with electric field gradients (42 atoms, 96 k-points, spin-polarised): 6.8 min on 16 vCPUs (AMD EPYC).", "r²SCAN+U single point (42 atoms, 96 k-points, spin-polarised): 6.8 min on 16 vCPUs (AMD EPYC).", "Together these used 3.6 vCPU-hours."]}}